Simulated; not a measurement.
{"formula": "V3Mn2Al", "space_group": "P4mm", "property": "magnetic ordering temperature, exchange couplings and magnons", "method": {"name": "r²SCAN linear response, with a classical Monte Carlo", "program": "The DFT code and UppASD 6.0.2"}, "notes": ["The spins are turned slightly, with all the electrons free to relax, and the energy is mapped on E = −Σ J e·e over pairs of unit vectors, so a positive J favours parallel spins.", "The Curie–Weiss temperature is much rougher than an ordering temperature, and can have the wrong sign where couplings compete.", "A coupling's neighbours are the number of such pairs that an atom of its first site has, on average.", "An element's sites are numbered as they come in the structure.", "The remaining notes are on the crystal's structure and ground state.", "r²SCAN can give a metal moments that are too large, or that the real one lacks, and can choose the wrong order.", "r²SCAN's large moments on V made several metals' volumes over 5% too large in our tests."], "caution": "Some of these results are doubtful; see the notes after them.", "values": {"curie_temperature_K": 1670, "mean_field_temperature_K": 2540, "curie_weiss_temperature_K": -3200, "model_keeps_the_order": true, "magnon_bandwidth_meV": 761, "spin_wave_stiffness_meV_Å2": 2000, "exchange_stiffness_pJ_per_m": 26, "mean_spins_with_what_they_induce_μB": {"V1": 2.16, "V2": 1.73, "V3": 1.65, "Mn1": 2.68, "Mn2": 2.31}, "chief_couplings": [{"pair": "V3–Mn1", "distance_Å": 2.53, "neighbours": 4, "spins": "opposed", "J_meV": -128.5}, {"pair": "V1–Mn2", "distance_Å": 2.54, "neighbours": 4, "spins": "opposed", "J_meV": -140.8}, {"pair": "V2–Mn2", "distance_Å": 2.6, "neighbours": 4, "spins": "opposed", "J_meV": -114.1}, {"pair": "V2–V3", "distance_Å": 2.62, "neighbours": 4, "spins": "opposed", "J_meV": -52.5}, {"pair": "V1–V2", "distance_Å": 2.88, "neighbours": 1, "spins": "parallel", "J_meV": -23.1}, {"pair": "V2–Mn1", "distance_Å": 2.9, "neighbours": 1, "spins": "parallel", "J_meV": -1.0}, {"pair": "V2–V2", "distance_Å": 3.01, "neighbours": 4, "spins": "parallel", "J_meV": -37.1}, {"pair": "V1–Mn1", "distance_Å": 4.37, "neighbours": 4, "spins": "parallel", "J_meV": 22.7}, {"pair": "Mn2–Mn2", "distance_Å": 3.01, "neighbours": 4, "spins": "parallel", "J_meV": -27.3}]}, "structure": {"cell": {"a": 3.009, "c": 8.941}, "sites": [["V", "1a", 0, 0, 0], ["V", "1a", 0, 0, 0.3219], ["V", "1b", 0.5, 0.5, 0.4929], ["Mn", "1a", 0, 0, 0.6462], ["Mn", "1b", 0.5, 0.5, 0.1555], ["Al", "1b", 0.5, 0.5, 0.8186]], "relaxed_in": "r²SCAN", "starting_structure": "a calculated one from the Open Quantum Materials Database"}, "ground_state": {"method": "r²SCAN", "program": "dft", "energy_above_hull_meV_per_atom": 82, "magnetic_order": "ferrimagnetic"}, "notes_on_the_results": {"notes": ["In this calculation it is a metal.", "All of one atom's couplings add up to: V1 +579, V2 +463, V3 +569, Mn1 +595, Mn2 +910 meV. In such a sum each counts as positive where it favours this order. The model fades them out between 12 and 24 Å, and each sum is of the faded ones, though the chief couplings are given whole. In the model, parallel spins lie 748 meV per spin above this order, with the structure held.", "In the model this order is stable against every small turn, so no spiral, canting or other order lies lower.", "Couplings that oppose this order cancel 31% of those that favour it. The Monte Carlo's figure is sensitive to errors in that share. In a ferrimagnet the Curie–Weiss temperature describes only the susceptibility far above the transition, and says little about the transition itself.", "The magnons are from linear spin-wave theory without anisotropy. Their stiffness is the geometric mean of three principal values that run from 1600 to 2300 meV Å². The higher magnons would be broadened by the electrons' spin flips.", "The response is on a k-mesh of 1,024 points, with a smearing of 0.1 eV.", "A metal's distant couplings converge slowly. In our test on 142 metals of up to 16 atoms, by the force theorem, a k-mesh 1.5 times as fine, with the couplings faded out by 36 Å, changed the mean-field temperature by a median 1%. It changed those stiffnesses and magnon speeds that we would give as values by a median 3%, and one in ten by over 14%, and it reversed the order's stability against small turns in 9 of the metals."]}, "run_times": {"this_property": ["r²SCAN single point (6 atoms, 243 k-points, spin-polarised, light settings): 9 s on 4 vCPUs (AMD EPYC).", "r²SCAN single point with exchange couplings (6 atoms, 1,024 k-points, spin-polarised): 14 min on 8 vCPUs (Intel Xeon).", "UppASD, classical Heisenberg Monte Carlo temperature scan with the model's ground state and spin waves (5 spins and 8,966 couplings per cell, supercells of some thousands of spins): 18 min on 4 vCPUs (AMD EPYC).", "Together these used 3.1 vCPU-hours."]}}